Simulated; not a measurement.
{"formula": "Mg2TeS", "space_group": "P3m1", "property": "piezoelectric response", "method": {"name": "r²SCAN+rVV10, from the Berry phases and stresses of strained cells, the Born charges and the vibrations at Γ, at 0 K, with the response to a field in r²SCAN", "program": "dft", "known_error": "In our tests of r²SCAN on three crystals like wurtzite, d₃₃ was 2 to 20% from the measured one, and a soft crystal's coefficients, or those whose electrons' and atoms' parts largely cancel, can be much further off."}, "notes": ["The coefficients are the independent ones of one domain, in Voigt's notation, with x along a and y in the plane of a and b. e is for a held strain, and d for a free crystal. Both change sign in the inverted crystal.", "The values leave out spin–orbit coupling.", "The remaining notes are on the crystal's structure and ground state.", "The gap in r²SCAN+rVV10 is typically 20 to 30% too narrow, by our tests.", "With spin–orbit coupling a gap in r²SCAN+rVV10 is usually too narrow, so it needn't be nearer the real one than the gap without."], "caution": "The crystal's structure or ground state is in some doubt; see the notes after the results.", "structure": {"cell": {"a": 4.275, "c": 6.96}, "sites": [["Mg", "1a", 0, 0, 0], ["Mg", "1b", "1/3", "2/3", 0.4371], ["Te", "1a", 0, 0, 0.5984], ["S", "1b", "1/3", "2/3", 0.0867]], "relaxed_in": "r²SCAN+rVV10", "starting_structure": "a calculated one from the Open Quantum Materials Database"}, "values": {"largest_longitudinal_e_C_per_m2": 0.57, "largest_longitudinal_d_pC_per_N": 12.2, "largest_shear_d_pC_per_N": 17.9, "size_of_hydrostatic_d_pC_per_N": 2.1, "largest_longitudinal_g_mV_m_per_N": 158, "largest_thickness_coupling_k2_percent": 6.0, "largest_shear_thickness_coupling_k2_percent": 7.7, "largest_clamped_film_e31f_C_per_m2": 0.41, "largest_harvesting_figure_GPa": 2.3, "e_C_per_m2": {"e15": 0.14, "e22": -0.12, "e31": 0.15, "e33": -0.57}, "d_pC_per_N": {"d15": 11.6, "d22": -4.3, "d31": 5.0, "d33": -12.2}, "elastic_constants_GPa": {"C11": 70.1, "C12": 37.4, "C13": 32.3, "C33": 73.3, "C44": 13.5, "C14": -1.8}}, "ground_state": {"method": "r²SCAN+rVV10", "program": "dft", "energy_above_hull_meV_per_atom": 91, "magnetic_order": "none"}, "notes_on_the_results": {"notes": ["The longitudinal e is largest in size along c, at −0.57 C/m². Of that, +0.39 comes from the electrons with the atoms held, and −0.96 from the atoms' shifts, to which the vibration at 244 cm⁻¹ (82% Mg and 17% S, by kinetic energy) gives −0.63.", "A plate's most nearly longitudinal thickness vibration has a coupling k² of up to 6.0%, with the plate's normal along c. Along it, the static permittivity with the cell held is 7.7, and the stiffness against stretching is 73 GPa. A shear thickness vibration's k² is up to 7.7%, with the normal along (x, y, z) = (0.00, −0.58, 0.81). Its motion is along (x, y, z) = (0.00, 0.87, 0.50), with an e of 0.32 C/m² in size and a stiffness at zero field of 18.2 GPa. The static permittivity along that normal is 7.5.", "In a film that its substrate holds in the plane, the transverse coefficient e₃₁,f, which is the charge on its faces for a stretch in the plane, is up to 0.41 C/m² in size, with the film's normal along (x, y, z) = (0.00, 0.09, 1.00). With that normal, e₃₁,f is +0.41 C/m² for a stretch along (x, y, z) = (1.00, 0.00, 0.00), against +0.36 for one across that. Of the +0.41, −0.39 comes from the electrons with the atoms held, and +0.80 from the atoms' shifts, to which the vibration at 244 cm⁻¹ (82% Mg and 17% S, by kinetic energy) gives +0.41. The harvesting figure e₃₁,f²/ε is up to 2.3 GPa, with the normal along (x, y, z) = (0.00, 0.08, 1.00), where the film's relative permittivity is 8.2.", "In size, the largest longitudinal d is 12.2 pC/N, along c. The largest voltage coefficient g of a plate with electrodes on its faces, which is d over the free crystal's permittivity, both along its normal, is 158 mV m/N, along c. The largest shear coefficient of any cut is 17.9 pC/N in size, with the field along (x, y, z) = (0.00, −0.55, 0.84), and the shear in a plane that contains the field. The hydrostatic coefficient, which is the polarisation that an equal pressure on all sides gives, is 2.1 pC/N in size. For a field along the polar axis, in whichever sense gives the larger result, the least of the three principal strain coefficients is −5.0 pC/N.", "The remaining notes are on the crystal's structure and ground state.", "Another structure of this formula, one from Alexandria in space group I-42d, lies 35 meV per atom below the crystal."]}, "run_times": {"this_property": ["r²SCAN+rVV10 finite-difference Γ-point phonons with their ground state (4 atoms, 196 k-points): 12 s on 16 vCPUs (AMD EPYC).", "r²SCAN DFPT permittivity and Born charges with their ground state (4 atoms, 196 k-points, further k-points of its own for the field's response): 29 s on 4 vCPUs (Intel Xeon).", "r²SCAN+rVV10 single point with Berry-phase polarisation, 5 runs (4 atoms, 144 k-points): 6 to 24 s each on 4 vCPUs (Intel Xeon), summing to 72 s.", "Together these used 9.9 vCPU-minutes."]}}